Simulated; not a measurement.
{"formula": "Fe3C", "space_group": "Pnma", "property": "relaxed structure and ground state", "method": {"name": "optB86b-vdW", "program": "VASP 6.6.1", "in_general": "The crystal is relaxed with density functional theory in VASP, a plane-wave PAW code, using optB86b-vdW, a nonlocal van der Waals functional, with spin. DFT starts from a learned potential's guess (PET-MAD or PET-OMat) where that lies near the starting structure, and from the starting structure too where the guess goes far. A few collinear magnetic orders are tried wherever a moment survives, and the relaxation keeps the starting symmetry unless such an order lowers it. All this is at 0 K, for perfectly ordered crystals, without zero-point energy, spin–orbit coupling or a Hubbard U. VASP gives the energies, forces and stresses, and our own optimiser moves the atoms and the cell, with the stress corrected for the finite cutoff.", "caveats": ["This functional's exchange is a GGA's, which makes a magnetic insulator's gap far too narrow, or closes it. In our test rev-vdW-DF2 gave NiCl₂ 1.0 eV, where HSE06 gave 4.2."]}, "notes": ["This functional's exchange is a GGA's, which makes a magnetic insulator's gap far too narrow, or closes it. In our test rev-vdW-DF2 gave NiCl₂ 1.0 eV, where HSE06 gave 4.2."], "values": {"volume_Å3_per_atom": 9.25, "density_g_per_cm3": 8.06, "band_gap_eV": 0.0, "magnetic_order": "ferromagnetic", "net_spin_moment_μB_per_formula_unit": 5.37, "largest_atomic_spin_moment_μB": 1.82}, "structure": {"cell": {"a": 4.989, "b": 6.68, "c": 4.441}, "sites": [["Fe", "4c", 0.0349, 0.25, 0.1615], ["Fe", "8d", 0.178, 0.0676, 0.6672], ["C", "4c", 0.3775, 0.25, 0.9369]], "relaxed_in": "optB86b-vdW", "starting_structure": "a measured one from the Crystallography Open Database", "before_relaxation": {"space_group": "Pnma", "cell": {"a": 5.092, "b": 6.741, "c": 4.527}, "sites": [["Fe", "4c", 0.0388, 0.25, 0.1578], ["Fe", "8d", 0.1834, 0.0689, 0.6656], ["C", "4c", 0.3764, 0.25, 0.9426]]}}, "measured": ["Measured at an unlisted temperature: a = 5.092 Å, b = 6.741 Å and c = 4.527 Å (Fruchart et al., Journal of Solid State Chemistry, 1984; COD 1008725). The relaxed volume is 4.8% smaller. In the measured cell, the relaxed fractional coordinates put every atom within 0.03 Å of its measured place."], "notes_on_the_results": {"notes": ["Relaxed Fe₃C: space group Pnma, 16 atoms in the primitive cell, 9.25 Å³ per atom, 8.06 g/cm³", "Neighbours: Fe1 has 2 C at 1.95 and 1.98 Å (144° apart) and 12 Fe at 2.49 to 2.65 Å. Fe2 has 3 C (1 at 1.98, 1 at 1.99 and 1 at 2.37 Å, the nearest two 98° apart) and 11 Fe at 2.44 to 2.65 Å. C has 8 Fe (6 at 1.95 to 1.99 and 2 at 2.37 Å).", "Elemental Fe couldn't be calculated in optB86b-vdW, so there is no formation energy.", "Magnetism: ferromagnetic, with a net moment of 5.37 μB per formula unit (μ₀M = 1.691 T). The moments within atomic spheres, whose radii are about 0.4 of each atom's shortest bond and so grow with it, are Fe1 1.82, Fe2 1.73, C −0.12 μB.", "This is the lowest state found from 16 collinear starts. On the structure relaxed from parallel spins, rougher runs with fewer k-points give the states these energies in meV per Fe, by the share of pairs that are opposed: parallel, 0; none of Fe2–Fe2 at 2.44 Å, all at 2.49 Å, all of Fe1–Fe2 at 2.49 Å and all of Fe2–Fe2 at 2.50 Å (1.1 to 1.5 μB on Fe), +78; none of Fe2–Fe2 at 2.44 Å, all at 2.49 Å, none of Fe1–Fe2 at 2.49 Å and all of Fe2–Fe2 at 2.50 Å (1.4 μB on Fe), +83; all of Fe2–Fe2 at 2.44 Å, half at 2.49 Å, all of Fe1–Fe2 at 2.49 Å and half of Fe2–Fe2 at 2.50 Å (0.7 to 1.4 μB on Fe), +94. With each relaxed and with the full k-points, the best other state lies 59 meV per Fe higher. The list leaves out further states, from +84 up.", "Band gap (optB86b-vdW): none, so it is a metal. The density of states at the Fermi level, averaged over about 0.1 eV, is 0.81 per eV per atom. Its spin polarisation is 21%, in favour of the minority spin."]}, "run_times": {"this_calculation": ["VASP, optB86b-vdW single point, 19 runs: from 80 s (16 atoms, 36 k-points, spin-polarised, light settings) to 15 min (32 atoms, 80 k-points, spin-polarised, light settings) on 32 vCPUs, summing to 1.9 h.", "The learned potential PET-OMat, finite-difference Hessian to precondition DFT's relaxation, 3 runs (16 atoms): 9 to 11 s each on 4 vCPUs (AMD EPYC), summing to 29 s.", "VASP, optB86b-vdW relaxation, 3 runs (16 atoms, spin-polarised): from 13 min to 23 min (both of those: 144 k-points, 4 steps) on 32 vCPUs, summing to 54 min.", "VASP, optB86b-vdW single point with band energies (16 atoms, 320 k-points, bands at 165 k-points, spin-polarised): 13 min on 32 vCPUs (AMD EPYC).", "Together these used 96 vCPU-hours."]}}